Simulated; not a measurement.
{"formula": "Sr4BiO6", "space_group": "R-3c", "property": "band gap", "method": {"name": "HSE06, without phonons or spin–orbit coupling", "program": "dft", "known_error": "We have no test on such magnets, and in our tests on 44 magnetic insulators of 3d metals HSE06 missed the measured gap by 0.7 eV on average."}, "notes": ["Whether the gap is direct is judged in the zone of the magnetic cell, which is twice as large as the crystal's primitive cell and folds its bands.", "Spin–orbit coupling, which is left out, may narrow or close this gap.", "In our tests on 266 insulators with bismuth, it took 0.45 eV off the gap in the median, and up to 1.7.", "HSE06 with spin–orbit coupling isn't set up here for magnets.", "The remaining notes are on the crystal's structure and ground state.", "The ground state's band edges weren't searched for again with spin–orbit coupling, so its gap with that may be too wide. The ground state's two gaps alone don't show whether spin–orbit coupling has inverted the bands.", "r²SCAN can choose the wrong magnetic order, or give one to a crystal that really has none."], "caution": "The crystal's structure or ground state is in some doubt; see the notes after the results.", "structure": {"cell": {"a": 10.137, "c": 12.242}, "sites": [["Sr", "6a", 0, 0, 0.25], ["Sr", "18e", 0.3562, 0, 0.25], ["Bi", "6b", 0, 0, 0], ["O", "36f", 0.0323, 0.1936, 0.3924]], "relaxed_in": "r²SCAN", "starting_structure": "a calculated one from the Alexandria database"}, "values": {"band_gap_eV": 1.15, "gap_type": "direct", "least_direct_gap_eV": 1.15, "band_gap_with_spin_orbit_eV": null, "sizes_of_the_largest_moments_within_atomic_spheres_μB": {"O": 0.13, "Bi": 0.12}}, "ground_state": {"method": "r²SCAN", "program": "dft", "energy_above_hull_meV_per_atom": 92, "band_gap_eV": 0.45, "band_gap_with_spin_orbit_eV": 0.45, "magnetic_order": "antiferromagnetic"}, "notes_on_the_results": {"notes": ["The remaining notes are on the crystal's structure and ground state.", "Each spin is spread over several atoms or lies between them. The spin density's absolute value adds up to 1.06 μB per formula unit, and the moments within atomic spheres, without their signs, to 0.84. The state that counts as parallel spins has a net moment of 0.92 μB per formula unit.", "By the formula's charges, its Bi has a partly filled s shell, so in the real crystal those ions may split into two valences, and have no moments. In our tests the lowest forms of BaBiO₃, SrBiO₃ and BiO₂ had two Bi sites and no moments."]}, "run_times": {"this_property": ["HSE06 single point with band energies (44 atoms, 2×2×2 k-mesh, bands at 2 k-points, spin-polarised): 2.5 min on 32 vCPUs (Intel Xeon)."]}}